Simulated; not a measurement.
{"formula": "In2HfSe3", "space_group": "P2_1/m", "property": "electronic permittivity and Born charges", "method": {"name": "HSE06 perturbation theory, with the ions held, on the structure from r²SCAN+rVV10", "program": "dft", "known_error": "In our tests of HSE06 on 19 crystals without moments, the electronic permittivity was typically 2% from the measured one, and at worst 35% too low."}, "notes": ["The structure's stability wasn't tested in HSE06.", "The values leave out spin–orbit coupling."], "caution": "Some of these results are doubtful; see the notes after them.", "values": {"electronic_permittivity": null, "refractive_index": null, "principal_refractive_indices": null, "birefringence": null, "reflectance_below_the_gap": null, "electronic_polarisability_Å3_per_formula_unit": null, "electronic_permittivity_tensor": null, "born_charges_e": null}, "structure": {"cell": {"a": 9.223, "b": 3.823, "c": 9.285, "beta": 100.01}, "sites": [["In", "2e", 0.0029, 0.25, 0.1811], ["In", "2e", 0.7529, 0.25, 0.5551], ["Hf", "2e", 0.4044, 0.25, 0.8272], ["Se", "2e", 0.1468, 0.25, 0.6587], ["Se", "2e", 0.4979, 0.25, 0.3292], ["Se", "2e", 0.679, 0.25, -0.0015]], "relaxed_in": "r²SCAN+rVV10", "starting_structure": "a guess, made by putting other elements into another crystal's structure, and relaxing or resizing it with learned potentials"}, "ground_state": {"method": "r²SCAN+rVV10", "program": "dft", "energy_above_hull_meV_per_atom": 47, "magnetic_order": "none"}, "notes_on_the_results": {"notes": ["The numbers that follow are only as calculated, and are too unsure to count as results. The response to a field didn't converge with the k-points of our usual mesh, and no finer one was run.", "Electronic permittivity ε∞, with the ions held: 11.60 along b, and from 9.91 to 12.18 in the plane of a and c, with a mean of 11.23. Well below the gap and above the vibrations, the mean gives a refractive index of 3.351, and the birefringence is 0.342.", "Born charges in e, as means over directions: In1 +2.29 (principal values +1.65, +2.31 and +2.92), In2 +2.30 (principal values +1.76, +2.08 and +3.05), Hf +5.12 (principal values +2.83, +5.75 and +6.79), Se1 −3.41 (principal values −3.99, −3.15 and −3.08), Se2 −3.26 (principal values −4.35, −3.17 and −2.25), Se3 −3.05 (principal values −3.83, −3.43 and −1.89).", "Where the gap without exact exchange is narrow or closed, as it is here, HSE06's electronic permittivity can be far off.", "The remaining notes are on the crystal's structure and ground state.", "The crystal's relaxation moved far from the starting structure.", "In r²SCAN+rVV10, a gap as narrow as this crystal's is often half the real one, or less."]}, "run_times": {"this_property": ["HSE06 single point (12 atoms, 24 k-points): 25 s on 16 vCPUs (Intel Xeon).", "HSE06 DFPT permittivity and Born charges with their ground state (12 atoms, 24 k-points): 12 min on 32 vCPUs (Intel Xeon).", "Together these used 6.5 vCPU-hours."]}}